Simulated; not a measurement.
{"formula": "Mg9GaSn2", "space_group": "P4/mmm", "property": "orbital make-up of the electronic states", "method": {"name": "r²SCAN, with Löwdin's projections of the states", "program": "our DFT code", "known_error": "In our tests on 61 crystals, our DFT code and VASP agreed within 0.05 eV on a centre and 1 point on a share nine times in ten, but another choice of orbitals often changes a share by 10 to 60% of itself, and typically moves a centre by 0.1 eV, or by 0.3 for an early metal's d and 0.7 for a metal's p."}, "notes": ["Our DFT code projects the states on free atoms' orbitals, made orthogonal by Löwdin's method, and our own script averages over energy, so counts and shares are approximate.", "A shell's centre is the mean energy of the middle 80% of its filled states, over all its element's atoms, and its marks are the means around their 10% and 90% points. Its count includes its share of the bonds, so a formally empty shell has one too.", "Energies are from the Fermi level, and states are counted down to −17 eV. A shell may have gaps between its marks, so its centre is a mean and needn't be a level. Weight in a distant band can pull a mark far out, and the centre too.", "Densities of states are of both spins, and are converged to about 5%, except beside narrow peaks and in dips. Those at the Fermi level are averaged over about 0.1 eV, so beside a steep edge they take in its tail.", "These states are calculated without spin–orbit coupling, which would split Sn 5p."], "caution": "Some of these results are doubtful; see the notes after them.", "values": {"filled_shells": {"Ga 4s": {"electrons_per_atom": 1.7, "centre_eV": -6.05, "lower_mark_eV": -7.9, "upper_mark_eV": -2.3}, "Ga 4p": {"electrons_per_atom": 3.5, "centre_eV": -2.37, "lower_mark_eV": -5.0, "upper_mark_eV": -0.5}, "Sn 5s": {"electrons_per_atom": 1.8, "centre_eV": -7.5, "lower_mark_eV": -9.0, "upper_mark_eV": -3.2}, "Sn 5p": {"electrons_per_atom": 4.2, "centre_eV": -2.73, "lower_mark_eV": -5.1, "upper_mark_eV": -0.7}}, "states_at_the_fermi_level_per_eV_per_atom": 0.32, "mean_states_per_eV_per_atom_in_ranges_from_the_fermi_level": {"−1.5 to 0 eV": 0.36, "−0.3 to 0 eV": 0.34, "0 to 0.3 eV": 0.34, "0 to 1.5 eV": 0.33}, "shares_at_the_fermi_level_percent": {"Sn 5p": 21, "Ga 4p": 17, "Sn 5s": 1, "Ga 4s": 1, "the rest": 61}, "states_at_the_fermi_level_per_eV_per_atom_of_its_element": {"Ga 4s": 0.037, "Ga 4p": 0.63, "Sn 5s": 0.024, "Sn 5p": 0.39}}, "structure": {"cell": {"a": 4.408, "c": 13.295}, "sites": [["Mg", "1a", 0, 0, 0], ["Mg", "2e", 0, 0.5, 0.5], ["Mg", "2g", 0, 0, 0.3303], ["Mg", "4i", 0, 0.5, 0.1585], ["Ga", "1c", 0.5, 0.5, 0], ["Sn", "2h", 0.5, 0.5, 0.3295]], "relaxed_in": "r²SCAN", "starting_structure": "a calculated one from the Alexandria database"}, "ground_state": {"method": "r²SCAN", "program": "our DFT code", "energy_above_hull_meV_per_atom": 49, "magnetic_order": "none"}, "notes_on_the_results": {"notes": ["Within 1.5 eV of the Fermi level the density of states, per eV and atom and averaged over about 0.1 eV, is highest (0.49) at the upper end of that range. Within 1.5 eV of the Fermi level it is lowest (0.22) at +0.90 eV.", "The rest of the states lies in shells that aren't named, such as most elements' outer s, or in no orbital, as between the atoms. At the Fermi level it is so large that the named shells are a poor description. Most metals' empty p shells aren't projected on, so their neighbours' counts and shares take in part of that weight."]}, "run_times": {"this_property": ["Our DFT code, r²SCAN single point with density of states (12 atoms, 192 k-points, 1,125-point k-mesh for the density of states): 19 s on 16 vCPUs (AMD EPYC)."]}}